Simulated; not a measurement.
{"formula": "Cu5(NH3)4(CN)6", "space_group": "P2_1/c", "property": "surface energy and band edges", "of": {"face": "(1 0 -1)", "terminations": ["H (out of HC), with N2H2 at 0.97 Å, H (out of NH) at 1.21 Å, C at 1.57 Å, NH at 1.92 Å, CuH2 at 2.18 Å, NH at 2.43 Å, Cu at 2.59 Å, C at 2.93 Å, NH at 3.16 Å, N at 3.29 Å, NH2 (out of N2H2) at 3.38 Å, HC at 3.53 Å, Cu at 3.70 Å, Cu at 4.21 Å, HC at 4.39 Å and N2H2 at 4.53 Å beneath it as cut", "N (out of N2H2), with C at 0.59 Å, Cu at 1.61 Å, C at 1.95 Å, N (out of NH) at 2.20 Å, N at 2.31 Å, HC at 2.55 Å, Cu at 2.72 Å, Cu at 3.24 Å, C (out of HC) at 3.44 Å and N2H2 at 3.56 Å beneath it as cut"]}, "method": {"name": "r²SCAN+rVV10 on a slab", "program": "dft"}, "notes": ["The cut isn't flat, but goes round some atoms.", "The cut breaks 2.1 Cu–N (1.93 Å) bonds per nm², besides 1.0 Cu–N (2.86 Å) contacts, for the two new faces together.", "The slab's two sides differ, so its energy and stress are their means, and any pair of numbers is in the order of the terminations.", "The slab is bare and stoichiometric. A learned potential (PET-OMat) chose its cut.", "The remaining notes are on the crystal's structure and ground state.", "Without a U, the gap in r²SCAN+rVV10 of a compound with moments on an open d shell can be several times too narrow.", "r²SCAN+rVV10 can choose the wrong magnetic order, or give one to a crystal that really has none."], "caution": "Some of these results are doubtful; see the notes after them.", "structure": {"cell": {"a": 7.135, "b": 8.821, "c": 12.654, "beta": 120.45}, "sites": [["Cu", "2a", 0, 0, 0], ["Cu", "4e", 0.3266, 0.1035, 0.5403], ["Cu", "4e", 0.3602, 0.0996, 0.8019], ["C", "4e", 0.0974, 0.015, 0.6825], ["C", "4e", 0.3981, 0.1968, 0.0828], ["C", "4e", 0.4598, 0.204, 0.354], ["N", "4e", 0.0631, 0.0394, 0.3948], ["N", "4e", 0.0875, 0.6566, 0.4177], ["N", "4e", 0.1243, 0.6231, 0.6562], ["N", "4e", 0.4513, 0.07, 0.1071], ["N", "4e", 0.4718, 0.582, 0.1122], ["H", "4e", 0.0051, 0.6501, 0.6748], ["H", "4e", 0.0338, 0.1763, 0.17], ["H", "4e", 0.1271, 0.7598, 0.4595], ["H", "4e", 0.2207, 0.6201, 0.415], ["H", "4e", 0.1945, 0.7227, 0.6544], ["H", "4e", 0.2399, 0.5633, 0.7295]], "relaxed_in": "r²SCAN+rVV10", "starting_structure": "a measured one from the Crystallography Open Database", "slab": {"atoms": 198, "thickness_A": 21.4, "surface_cell": {"a": 8.82, "b": 10.93, "gamma": 90.0}}}, "values": {"mean_surface_energy_J_per_m2": null, "ionisation_energy_eV": null, "electron_affinity_eV": null}, "ground_state": {"method": "r²SCAN+rVV10", "program": "dft", "energy_above_hull_meV_per_atom": 170, "magnetic_order": "antiferromagnetic"}, "notes_on_the_results": {"notes": ["As cut, the slab seems to have an electric field inside, from a polar cut or from charge that passes between its sides, and it wasn't relaxed. Another termination of this face needn't have one. Such a field tilts a slab's levels, and makes its energy depend on its thickness. So its figures are unreliable, and none is given as a value.", "The remaining notes are on the crystal's structure and ground state.", "Its volume ends 9% smaller and its cell's a ends 7% shorter than in the measured structure from which it began. The calculation leaves out thermal and zero-point expansion.", "The spins lie 7.1 Å or more apart and hardly couple, so they would be paramagnetic at all but the lowest temperatures."], "on_the_method": {"known_error": "None applies, since it gives no value."}}, "run_times": {"this_property": ["The learned potential PET-OMat, first guess at the structure, which DFT may not use (66 atoms): 33 s on 4 vCPUs (Intel Xeon).", "The learned potential PET-OMat, screening and relaxations of candidate slabs, 8 runs: from 11 s (at most 96 atoms) to 25 min (at most 200 atoms, 11 faces) on 16 vCPUs, summing to 66 min.", "r²SCAN+rVV10 single point, 11 runs (spin-polarised): from 27 s (66 atoms, 18 k-points) to 17 min (66 atoms, 336 k-points) on 16 vCPUs, summing to 55 min.", "r²SCAN+rVV10 single point, 2 runs (spin-polarised, cell with vacuum): 21 min (198 atoms, 35 k-points) and 52 min (330 atoms, 24 k-points) on 32 vCPUs (Intel Xeon).", "r²SCAN+rVV10 relaxation in a fixed cell, 2 runs (spin-polarised, cell with vacuum): 12 min (132 atoms, 6 k-points, 21 steps) and 22 min (198 atoms, 12 k-points, 10 steps) on 16 vCPUs (Intel Xeon).", "r²SCAN+rVV10 single point with band energies (198 atoms, 12 k-points, bands at 17 k-points, spin-polarised, cell with vacuum): 14 min on 16 vCPUs (Intel Xeon).", "r²SCAN+rVV10 single point with band energies (66 atoms, 12 k-points, bands at 1 k-point, spin-polarised): 66 s on 4 vCPUs (Intel Xeon Platinum 8488C).", "r²SCAN+rVV10 single point, out of memory (330 atoms, 28 k-points, spin-polarised, cell with vacuum): 16 s on 16 vCPUs (Intel Xeon).", "HSE06 single point with band energies (66 atoms, 12 k-points, bands at 6 k-points, spin-polarised): 2.5 min on 32 vCPUs (Intel Xeon).", "Together these used 86 vCPU-hours.", "These runs were for 4 cuts of its faces together."]}}